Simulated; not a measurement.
{"formula": "Cu3CdCl8", "space_group": "C2/m", "property": "relaxed structure and formation energy", "method": {"name": "r²SCAN+U+rVV10 (U = 3 eV on Cu)", "program": "dft", "known_error": "On oxides, oxysalts and halides of mono- and divalent Cu in our tests, each left out of the fit of its elements' energies, it missed measured formation enthalpies by 0.02 eV per atom on average. Its competing phases and elements may have used any of our builds. Put on one zero, their energies agreed within 0.13 meV per atom in nine of ten, but about one magnetic run in fifty ended in another state."}, "notes": ["A learned potential took the relaxation's first steps, and DFT finished it. No distortion of lower symmetry was looked for, except any that an order of spins or orbitals brings, so the crystal may be unstable against one.", "The hull is built from a list of measured and predicted phases of these elements, in the same method. Most of those were relaxed by a learned potential and then loosely by DFT, which in a few left the potential's cell as it was.", "The energies of the metals with a U, and of O₂, F₂ and Cl₂, each have a shift that is fitted to measured formation enthalpies.", "A label such as Cu1 counts that element's sites, in the structure's order.", "The formation energy is relative to Cu's fitted energy, hcp Cd and Cl₂'s fitted energy.", "Our list of phases has no other structure of this formula, so none was compared.", "Its gap is called direct or indirect in the zone of the magnetic cell, which is twice as large as the crystal's primitive cell and folds its bands.", "In our tests on five chlorides and bromides, the gap in r²SCAN with a U was up to 1.5 eV too narrow.", "r²SCAN+U+rVV10 can choose the wrong magnetic order, or give one to a crystal that really has none."], "caution": "Some of these results are doubtful; see the notes after them.", "values": {"formation_energy_eV_per_atom": -0.873, "energy_above_hull_meV_per_atom": 31, "band_gap_eV": 1.05, "gap_is_direct": false, "least_direct_gap_eV": 1.12, "density_g_per_cm3": 3.7, "volume_Å3_per_atom": 21.92, "magnetic_order": "antiferromagnetic", "kind_of_order_is_decided_in_this_method": true, "net_moment_μB_per_formula_unit": 0.0, "dimensions_of_bonding": 2, "is_polar": false, "nearest_neighbours_Å": {"Cu–Cl": 2.29, "Cd–Cl": 2.53}, "neighbours": {"Cu1": "6 Cl (4 at 2.29 and 2 at 2.91 Å) [CuCl₆ octahedron, uneven bonds, angles 86 to 94°]", "Cu2": "6 Cl (2 at 2.31, 2 at 2.34 and 2 at 2.80 Å) [CuCl₆ octahedron, uneven bonds, angles 84 to 96°]", "Cd": "6 Cl (4 at 2.53 and 2 at 2.77 Å) [CdCl₆ octahedron, angles 84 to 96°]", "Cl1": "3 Cu (2 at 2.31 and 1 at 2.91 Å, the nearest two 96° apart)", "Cl2": "2 Cu at 2.34 Å (95° apart) and 1 Cd at 2.77 Å", "Cl3": "2 Cu at 2.29 and 2.80 Å and 1 Cd at 2.53 Å"}, "shortest_distances_of_other_pairs_Å": {"Cu–Cu": 3.44, "Cu–Cd": 3.44}, "lowest_mixture_of_other_formulas": [{"formula": "CuCl2", "space_group": "C2/m", "share_of_atoms": 0.75, "formation_energy_eV_per_atom": -0.754, "structure_is_from": "the Materials Project"}, {"formula": "CdCl2", "space_group": "R-3m", "share_of_atoms": 0.25, "formation_energy_eV_per_atom": -1.354, "structure_is_from": "the Materials Project"}], "energy_above_that_mixture_meV_per_atom": 31}, "structure": {"cell": {"a": 12.812, "b": 6.883, "c": 6.894, "beta": 120.1}, "sites": [["Cu", "2a", 0, 0, 0], ["Cu", "4f", 0.25, 0.25, 0.5], ["Cd", "2b", 0, 0.5, 0], ["Cl", "4i", 0.2612, 0, 0.2874], ["Cl", "4i", 0.2509, 0, 0.7311], ["Cl", "8j", -0.0013, 0.2265, 0.2429]], "relaxed_in": "r²SCAN+U+rVV10 (U = 3 eV on Cu)", "before_relaxation": {"source": "a calculated one from the Alexandria database", "space_group": "C2/m", "cell": {"a": 14.209, "b": 6.934, "c": 7.282, "beta": 120.26}, "sites": [["Cu", "2a", 0, 0, 0], ["Cu", "4f", 0.25, 0.25, 0.5], ["Cd", "2b", 0, 0.5, 0], ["Cl", "4i", 0.2569, 0, 0.298], ["Cl", "4i", 0.2607, 0, 0.7266], ["Cl", "8j", 0.0001, 0.2242, 0.2304]]}}, "notes_on_the_results": {"notes": ["Through its 6 Cl, each Cu shares edges with 4 Cu and 2 Cd. Through its 6 Cl, Cd shares edges with 6 Cu.", "The strongest bonds, judged by their lengths, form layers, and the shortest contact between those is Cl–Cl at 3.53 Å.", "In its magnetic order, a distortion shifts atoms by up to 0.01 Å, which is averaged out in the structure that is given.", "Occupations of the d shells' natural orbitals, out of 1 for each spin, with U = 3 eV on Cu: Cu1, majority 1.00 × 3, 0.99 × 2 and minority 1.00 × 3, 0.99, 0.47; Cu2, majority 1.00 × 3, 0.99 × 2 and minority 1.00 × 3, 0.99, 0.45.", "The electrons with a U may settle in several states, and this is the lowest that a search found in this cell."]}, "run_times": {"relaxation_and_ground_state": ["The learned potential PET-MAD, first guess at the structure, which DFT may not use (12 atoms): 12 s on 4 vCPUs (Intel Xeon).", "r²SCAN+U+rVV10 single point, 7 runs (12 atoms): from 23 s (48 k-points, light settings) to 42 s (32 k-points, spin-polarised) on 4 vCPUs (Intel Xeon), summing to 3.9 min.", "r²SCAN+U+rVV10 single point, 18 runs (spin-polarised): from 8 s (12 atoms, 48 k-points, light settings) to 38 s (12 atoms, 6×6×6 k-mesh) on 16 vCPUs (Intel Xeon), summing to 6.0 min.", "r²SCAN+U+rVV10 search for the lowest filling of the orbitals (12 atoms, 16 k-points, spin-polarised, light settings): 1.9 min on 4 vCPUs (Intel Xeon).", "r²SCAN+U+rVV10 search for the lowest filling of the orbitals (24 atoms, 8 k-points, spin-polarised, light settings): 28 s on 16 vCPUs (Intel Xeon).", "r²SCAN+U+rVV10 relaxation, 3 runs (spin-polarised): from 20 s (12 atoms, 72 k-points, 7 steps) to 3.3 min (24 atoms, 72 k-points, 5 steps) on 16 vCPUs (Intel Xeon), summing to 4.2 min.", "r²SCAN+U+rVV10 single point with band energies, 2 runs (24 atoms, 72 k-points, spin-polarised): 93 s (bands at 31 k-points) and 2.8 min (bands at 89 k-points) on 16 vCPUs (Intel Xeon).", "Together these used 4.4 vCPU-hours."]}}